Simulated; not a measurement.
{"formula": "ScAg", "space_group": "Pm-3m", "property": "relaxed structure and ground state", "method": {"name": "PBE", "program": "dft", "in_general": "The crystal is relaxed with density functional theory in a plane-wave PAW code, using PBE, a GGA functional, with spin. DFT starts from a learned potential's guess (PET-MAD or PET-OMat) where that lies near the starting structure, and from the starting structure too where the guess goes far. A few collinear magnetic orders are tried wherever a moment survives, and the relaxation keeps the starting symmetry unless such an order lowers it. All this is at 0 K, for perfectly ordered crystals, without zero-point energy, spin–orbit coupling, a Hubbard U or long-range dispersion forces."}, "values": {"volume_Å3_per_atom": 20.31, "density_g_per_cm3": 6.25, "formation_energy_eV_per_atom": -0.291, "band_gap_eV": 0.0, "magnetic_order": "none"}, "structure": {"cell": {"a": 3.438}, "sites": [["Sc", "1a", 0, 0, 0], ["Ag", "1b", 0.5, 0.5, 0.5]], "relaxed_in": "PBE", "starting_structure": "a measured one from the Crystallography Open Database", "before_relaxation": {"space_group": "Pm-3m", "cell": {"a": 3.412}, "sites": [["Sc", "1a", 0, 0, 0], ["Ag", "1b", 0.5, 0.5, 0.5]]}}, "measured": ["Measured at an unlisted temperature: a = 3.412 Å (Transactions of the Metallurgical Society of AIME 224, 1082, 1962; COD 1509537). The relaxed volume is 2.3% larger."], "notes_on_the_results": {"notes": ["Relaxed ScAg: space group Pm-3m, 2 atoms in the primitive cell, 20.31 Å³ per atom, 6.25 g/cm³", "Neighbours: Sc has 8 Ag at 2.98 Å and 6 Sc at 3.44 Å. Ag has 8 Sc at 2.98 Å and 6 Ag at 3.44 Å.", "Formation energy: −0.291 eV per atom, from hcp Sc (space group P6_3/mmc) and fcc Ag (space group Fm-3m).", "Magnetism: no moments. No lower state came from starting with parallel or opposed spins.", "Band gap (PBE): none, so it is a metal. The density of states at the Fermi level, averaged over about 0.1 eV, is 0.77 per eV per atom."]}, "run_times": {"this_calculation": ["PBE single point, 13 runs: from 2 s (4 atoms, 9×9×9 k-mesh, spin-polarised, light settings) to 6 s (4 atoms, 686 k-points, spin-polarised, light settings) on 4 vCPUs, summing to 53 s.", "PBE relaxation, 2 runs (2 atoms): 5 s (2,916 k-points, 5 steps) and 6 s (5,324 k-points, 2 steps) on 4 vCPUs (AMD EPYC).", "PBE single point with band energies (2 atoms, 1,024 k-points, bands at 190 k-points): 5 s on 4 vCPUs (Intel Xeon).", "Together these used 4.6 vCPU-minutes."]}}